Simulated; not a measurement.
{"formula": "ZnTe", "space_group": "P6_422", "property": "electronic permittivity and Born charges", "method": {"name": "HSE06 perturbation theory, with the ions held, on the structure from r²SCAN+rVV10", "program": "dft", "known_error": "In our tests of HSE06 on 19 crystals without moments, the electronic permittivity was typically 2% from the measured one, and at worst 35% too low."}, "notes": ["The indices and the reflectance, at normal incidence, hold well below the gap and above the vibrations, and the polarisability is by Clausius and Mossotti's relation. A single permittivity is a mean over directions, and the single index and the reflectance follow from the mean electronic permittivity. The principal indices are listed lowest first, and the birefringence is their spread.", "Tensors have x along a and y in the plane of a and b, and a Born tensor is that of the atom at its site's listed position, with a row for each direction of the field.", "The structure's stability wasn't tested in HSE06.", "The values leave out spin–orbit coupling.", "The remaining notes are on the crystal's structure and ground state.", "Without spin–orbit coupling, a narrow gap in r²SCAN+rVV10 of a compound of Sb, Te, Hg or Tl can be too wide as well as too narrow.", "With spin–orbit coupling a gap in r²SCAN+rVV10 is usually too narrow, so it needn't be nearer the real one than the gap without."], "caution": "Some of these results are doubtful; see the notes after them.", "structure": {"cell": {"a": 4.272, "c": 9.674}, "sites": [["Zn", "3c", 0.5, 0, 0], ["Te", "3d", 0.5, 0, 0.5]], "relaxed_in": "r²SCAN+rVV10", "starting_structure": "a calculated one from the Materials Project"}, "values": {"electronic_permittivity": 10.1, "refractive_index": 3.17, "principal_refractive_indices": [3.062, 3.062, 3.384], "birefringence": 0.322, "reflectance_below_the_gap": 0.271, "electronic_polarisability_Å3_per_formula_unit": 9.14, "electronic_permittivity_tensor": [[9.38, 0, 0], [0, 9.38, 0], [0, 0, 11.5]], "born_charges_e": [{"site": "Zn", "mean": 2.36, "tensor": [[1.61, 0, 0], [0, 2.91, 0], [0, 0, 2.55]]}, {"site": "Te", "mean": -2.36, "tensor": [[-1.65, 0, 0], [0, -2.87, 0], [0, 0, -2.55]]}]}, "measured": ["Measured on ZnTe (F-43m): electronic permittivity 7.28 (300 K).", "Measured on ZnTe (sphalerite, F-43m): electronic permittivity 7.28.", "Measured on ZnTe (zincblende, F-43m): refractive index 2.8 (at 1030 nm).", "Measured on ZnTe (F-43m): refractive index 3.1 (single crystal, at 590 nm)."], "ground_state": {"method": "r²SCAN+rVV10", "program": "dft", "energy_above_hull_meV_per_atom": 141, "magnetic_order": "none"}, "notes_on_the_results": {"notes": ["Where the gap without exact exchange is narrow or closed, as it is here, HSE06's electronic permittivity can be far off.", "The remaining notes are on the crystal's structure and ground state.", "The crystal's relaxation began in space group P3_121 with 6 atoms in the primitive cell, and ended within 0.03 Å of the higher symmetry of space group P6_422.", "The crystal lies 141 meV per atom above another structure of this formula, a measured one (COD 1540181) in space group F-43m."]}, "run_times": {"this_property": ["HSE06 single point (6 atoms, 75 k-points): 19 s on 16 vCPUs (AMD EPYC).", "HSE06 DFPT permittivity and Born charges with their ground state (6 atoms, 75 k-points, 1,176-point k-mesh for the field's response in a reduced basis, 2,592-point k-mesh for the sum of the electric susceptibility, 18-point k-mesh for the exact exchange in that response): 7.6 min on 32 vCPUs (AMD EPYC).", "Together these used 4.1 vCPU-hours."]}}